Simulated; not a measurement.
{"formula": "ZnS", "space_group": "F-43m", "property": "the electronic permittivity and Born charges in a chosen functional, on the same structure", "method": {"name": "the electrons' response, starting from the crystal as relaxed in r²SCAN", "program": "our DFT code", "settings": {"functional": "hse06"}, "run_in": "HSE06", "as_run": ["Our DFT code calculated the response to a field by perturbation theory in HSE06, on the structure from r²SCAN."], "by_quantity": ["birefringence: HSE06, on the structure from r²SCAN, of the electrons alone, at long wavelengths; in size", "electronic permittivity: HSE06, on the structure from r²SCAN", "refractive index: HSE06, on the structure from r²SCAN, of the electrons alone, at long wavelengths"], "in_general": "Perturbation theory in the chosen functional, with no U, gives the electrons' response to a uniform field, with local fields and exchange and correlation. The structure and magnetic order stay the ground state's, so a difference between functionals is the electrons' alone. Against about 20 crystals' measurements, the mean permittivity in PBEsol was typically 10% high, in r²SCAN 4% high and in HSE06 2% off, more at narrow gaps. Our DFT code, or in a repeat VASP, gives the permittivity and the Born charges, and our own scripts impose the crystal's symmetry and the charges' sum rule, and take square roots for the indices."}, "notes": ["Our DFT code calculated the response to a field by perturbation theory in HSE06, on the structure from r²SCAN."], "values": {"electronic_permittivity_in_HSE06": 5.14, "refractive_index_in_HSE06": 2.267, "birefringence_in_HSE06": 0}, "structure": {"cell": {"a": 5.39}, "sites": [["Zn", "4a", 0, 0, 0], ["S", "4c", 0.25, 0.25, 0.25]], "relaxed_in": "r²SCAN", "starting_structure": "a measured one from the Crystallography Open Database"}, "notes_on_the_results": {"notes": ["Electronic permittivity ε∞, with the ions held: 5.14. Well below the gap and above the vibrations, the mean gives a refractive index of 2.267.", "Born charges in e, as means over directions: Zn +2.00, S −2.00."]}, "run_times": {"this_calculation": ["Our DFT code, HSE06 single point (2 atoms, 5×5×5 k-mesh): 7 s on 16 vCPUs (Intel Xeon).", "Our DFT code, HSE06 DFPT permittivity and Born charges with their ground state (2 atoms, 5×5×5 k-mesh, 6×6×6 k-mesh for the field's response in a reduced basis, 4×4×4 k-mesh for the exact exchange in that response): 22 s on 16 vCPUs (Intel Xeon).", "Together these used 7.7 vCPU-minutes."]}}